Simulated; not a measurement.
{"fragment": "TiF4", "formula": "TiF4", "covered_by": "CH3CH(CH2)CH3*, 5 in the cell, or 3.6 a nm²", "abbreviations": {"CH3CH(CH2)CH3": "isobutyl, C4H9"}, "face": "Al₃Ti(110)", "about": "Part of a network of reactions for the thermal atomic layer deposition of Al3Ti on itself. The slab was cut from the crystal at rev-vdW-DF2's lattice (a = 3.833, c = 8.610 Å), and is 8.1 Å thick, with its lowest 57% of atoms held and Al outermost. In rev-vdW-DF2 it had the lowest surface energy of 23 endings of 9 low-index faces that aren't polar, each in its smallest cell, at chemical potentials midway between those of the film's equilibria with its two neighbouring solids. In rev-vdW-DF2's tests of this slab with Cl, CO and an adatom, a finer k-mesh than the energies' moved an energy of adsorption by up to 0.03 eV (1.9%), a wider cell (where the site was the same) by 0.007 eV (0.5%), and more held layers by 0.07 eV (4.5%), where the percentages are of those energies' mean size.", "method": "Plane-wave PAW DFT in our DFT code. rev-vdW-DF2 made the structures and vibrations, from starts that learned potentials proposed, and r²SCAN+rVV10, optB88-vdW and RPBE are single points on those structures. optB88-vdW is close kin to rev-vdW-DF2, so their agreement shows little. RPBE has no dispersion, so it binds large fragments too weakly, to the slab and to each other. A star marks what is adsorbed. Energies are electronic, with no zero-point energy unless they say so. PET-MAD ran with D3 dispersion. The slab is Al66Ti18, with its lowest 48 atoms held, in a cell of 1.40 nm² by 27.5 Å, with a dipole correction. Its k-mesh is 2×2 shifted for structures and 3×3 shifted for energies, which are extrapolated from a Gaussian smearing of 0.2 eV. Each energy had a search for lower electronic states. rev-vdW-DF2's also tested for a magnet, and the other methods have spin only where it found one. In a bond or a structure the slab's atoms are marked (s) and the layer's (l), and z is from the slab's highest atom under the layer alone. Atoms count as bonded within 1.22 times the sum of their covalent radii plus 0.1 Å, and hollows of different stacking aren't told apart. Wavenumbers are with the slab held still, so by the reduced mass the stretch of a bond to one of its atoms is too low, by up to about half where that atom is much the lighter. The layer is held still too, so the stretch of a heavy atom's bond to one of its light atoms can be several times too low. The layer's copies are spectators, and whatever the equation names is added to them. Every structure has that same count, which stay whole on the slab but are arranged anew, and its energy is taken against the layer alone, as its own search arranged it, which needn't be the lowest way. What is added can squeeze the spectators into the rest of a small cell, which can cost more than on a wide face at this coverage. Only a metal atom that is added, bare or in a complex, may bond to spectators, and not if one of its ligands is their like. Any other bond to one counts as another species, and so as another step. Whether such a layer would form, or last at a process's temperature, isn't tested here.", "the_layer_alone_in_rev-vdW-DF2": {"copies_by_their_bonds": {"C to 1 Al": 5}}, "known_errors": ["Against 9 binding energies of H, O and small molecules on Ru, Rh and Ir, derived from measurements, the mean absolute error was 0.33 eV (29% of the mean size) in rev-vdW-DF2, 0.49 (43%) in r²SCAN+rVV10, 0.33 (29%) in optB88-vdW and 0.29 (25%) in RPBE. In rev-vdW-DF2, all of them were too strong. RPBE's error is mostly that of NH₃ and two alkanes, which it binds too weakly or not at all. In rev-vdW-DF2, 7 differences between them of over 0.2 eV (0.61 on average) were 25% off, and 100% had the right sign. So rev-vdW-DF2 missed our pass mark (0.2 eV and 25%, with differences under 50% off and 85% right in sign). Trends between faces are barely tested. No measured case had a halogen, a precursor or a large ligand, or was on Mo or a compound.", "In all 26 whole reactions that were checked against tabulated enthalpies (of metal halides, carbonyls and RuO₄), all four methods put the way from the gaseous precursor to the film too far uphill, by a mean 1.6 to 1.9 eV a molecule (47% to 57% of the mean size). Their spread doesn't show this error, and how it's shared among the steps is unknown.", "That check is of clean faces. Among spectators only two values were checked, water's binding among O on Ru and CO's barrier to burning among O on Rh (with 0.44 of a layer, against the measured 0.5), and the mean absolute error was 0.18 eV (20% of the mean size) in rev-vdW-DF2, 0.33 (37%) in r²SCAN+rVV10, 0.18 (21%) in optB88-vdW and 0.27 (30%) in RPBE. These are too few for a pass.", "A lower arrangement may exist. A fragment that is no step's reactant has seldom had such a start.", "Of 161 random states and tops on covered faces, a search twice as long from another seed found one lower by over 0.1 eV for 29 (18%), by 1.12 eV at most, and only a higher one for 25. It found one for 1 of the 2 that had none.", "In 14 random cases with no spin in the narrower cells, VASP's r²SCAN+rVV10 gave the saddles' heights over their two ends within 0.008 eV of this program's on average (1.0% of their mean size), and 0.04 eV at worst."], "search": "The learned potential PET-MAD relaxed 56 starts, and then 48 changes to the lowest. The starts brought the free molecule down onto the layer or into a hole in it, or took its poses from the clean face, so a lower form may lie behind a barrier. Some were set aside, as a spectator rose out of contact with the slab (1 start). Another learned potential relaxed the lowest again. DFT relaxed 4 of the proposed structures.", "reaction": "TiF4(g) → TiF4*", "its_energy_eV": {"covered": {"rev-vdW-DF2": -1.45, "r²SCAN+rVV10": -1.93, "optB88-vdW": -1.64, "RPBE": 0.21, "range": "2.14 eV, 164% of their mean size (0.48 eV without RPBE)", "signs": "differ, but only by RPBE's"}, "clean": {"rev-vdW-DF2": -2.34, "r²SCAN+rVV10": -2.68, "optB88-vdW": -2.48, "RPBE": -1.24}}, "rise_from_the_clean_face_eV": {"rev-vdW-DF2": 0.89, "r²SCAN+rVV10": 0.76, "optB88-vdW": 0.84, "RPBE": 1.45, "range": "0.69 eV, 70% of their mean size (0.13 eV without RPBE)", "signs": "agree"}, "entrance": "PET-MAD pressed the molecule through the layer onto the slab and lifted it off in several ways, and DFT relaxed only the highest point of the lowest one or two, with the height of its centre held and springs that keep its bonds from stretching far, which can raise it. A point whose layer then moved by over 0.8 Å is passed over, so the easiest way in may be lower. It lay 4.3 Å from the slab, and at -0.25 eV against the free molecule in rev-vdW-DF2. So no clear barrier over the gas was seen, but the potential may hide one further in. The layer moved by up to 0.3 Å in that relaxation, so a point further in may lie higher.", "in_rev-vdW-DF2": {"bonded": "Ti to 4 Al and 1 Ti; F to 1 Al (×4)", "bonded_on_the_clean_face": "Ti to 4 Al and 1 Ti; F to 1 Al (×4)", "bonds_to_the_slab_Å": {"Ti1–Ti(s)": [2.62], "Ti1–Al(s)": [2.83, 2.84, 2.88, 2.89], "F2–Al(s)": [1.87], "F3–Al(s)": [1.87], "F4–Al(s)": [1.88], "F5–Al(s)": [1.85]}, "own_bonds_Å": {"Ti1–F2": 1.96, "Ti1–F3": 2.0, "Ti1–F4": 1.98, "Ti1–F5": 1.97}, "bader_charge_e": -2.04, "bader_charges_e": {"Ti1": 1.34, "F2": -0.84, "F3": -0.85, "F4": -0.84, "F5": -0.84}, "work_function_eV": {"the_layer_alone": 4.36, "with_it": 4.49}, "to_the_nearest_spectators_Å": ["F4–H(l) 2.45", "F4–H(l) 2.69", "F2–C(l) 2.74"], "structure_Å": "Ti1 0.00 0.00 0.96; F2 -1.23 -1.47 1.40; F3 -1.31 1.42 1.45; F4 1.33 1.39 1.41; F5 1.27 -1.46 1.33; Ti(s) -0.01 -0.02 -1.66; Al(s) -1.40 -2.18 -0.32; Al(s) 1.40 2.11 -0.33; Al(s) 1.35 -2.16 -0.38; Al(s) -1.42 2.11 -0.29; H(l) 3.12 2.90 2.13; H(l) 0.48 3.92 1.75; C(l) -3.84 -2.10 1.91"}, "run_times": ["a search for a fragment's layers with the learned potential PET-MAD (214 atoms): 10,254 s on 16 vCPUs (AMD EPYC).", "anneals by molecular dynamics, and relaxations with a learned potential, and not DFT (149 atoms): 94 s on one shared H100.", "relaxations with a learned potential, and not DFT, 2 runs (149 to 154 atoms): 1 to 2 s each on one shared H100.", "rev-vdW-DF2 relaxation of a slab in our DFT code, 9 runs (149 to 154 atoms): 114 to 774 s each on 16 vCPUs (AMD EPYC, Intel Xeon).", "rev-vdW-DF2 single point on a slab in our DFT code, with a search for lower electronic states, 4 runs (149 to 154 atoms): 36 to 365 s each on 16 vCPUs (AMD EPYC, Intel Xeon).", "a search for a fragment's poses with the learned potential PET-MAD (89 atoms): 712 s on 16 vCPUs (Intel Xeon).", "a search for a fragment's poses among spectators with the learned potential PET-MAD (154 atoms): 1,801 s on 16 vCPUs (AMD EPYC).", "r²SCAN+rVV10 single point on a slab in our DFT code, with a search for lower electronic states, 3 runs (149 to 154 atoms): 142 to 384 s each on 16 vCPUs (AMD EPYC, Intel Xeon).", "optB88-vdW single point on a slab in our DFT code, with a search for lower electronic states, 3 runs (149 to 154 atoms): 51 to 57 s each on 16 vCPUs (AMD EPYC).", "RPBE single point on a slab in our DFT code, with a search for lower electronic states, 3 runs (149 to 154 atoms): 46 to 66 s each on 16 vCPUs (AMD EPYC, Intel Xeon).", "rev-vdW-DF2 force constants of an adsorbate by finite differences in our DFT code (154 atoms): 477 s on 16 vCPUs (AMD EPYC).", "rev-vdW-DF2 relaxation with a molecule's height held in our DFT code, with the learned potential PET-MAD choosing the steps, 2 runs (154 atoms): 153 to 180 s each on 16 vCPUs (AMD EPYC)."]}